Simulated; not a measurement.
{"formula": "Fe3Co5", "space_group": "Im-3m", "property": "orbital make-up of the electronic states", "method": {"name": "r²SCAN, with Löwdin's projections of the states", "program": "our DFT code", "known_error": "In our tests on 61 crystals, our DFT code and VASP agreed within 0.05 eV on a centre and 1 point on a share nine times in ten, but another choice of orbitals often changes a share by 10 to 60% of itself, and typically moves a centre by 0.1 eV, or by 0.3 for an early metal's d and 0.7 for a metal's p."}, "notes": ["Our DFT code projects the states on free atoms' orbitals, made orthogonal by Löwdin's method, and our own script averages over energy, so counts and shares are approximate.", "A shell's centre is the mean energy of the middle 80% of its filled states, over all its element's atoms, and its marks are the means around their 10% and 90% points. Its count includes its share of the bonds, so a formally empty shell has one too.", "Energies are from the Fermi level, and states are counted down to −12 eV. A shell may have gaps between its marks, so its centre is a mean and needn't be a level. Weight in a distant band can pull a mark far out, and the centre too.", "Densities of states are of both spins, and are converged to about 5%, except beside narrow peaks and in dips. Those at the Fermi level are averaged over about 0.1 eV, so beside a steep edge they take in its tail.", "The rest of the states lies in shells that aren't named, such as most elements' outer s, or in no orbital, as between the atoms. Most metals' empty p shells aren't projected on, so their neighbours' counts and shares take in part of that weight.", "The remaining notes are on the crystal's structure and ground state.", "r²SCAN puts the magnetic metals Cr, Fe and Co too low in energy beside many of their compounds, so one that has been made can seem unstable, most of all where that element is among its competing phases.", "r²SCAN can give a metal moments that are too large, or that the real one lacks, and can choose the wrong order."], "structure": {"cell": {"a": 5.654}, "sites": [["Fe", "6b", 0, 0.5, 0.5], ["Co", "2a", 0, 0, 0], ["Co", "8c", 0.25, 0.25, 0.25]], "relaxed_in": "r²SCAN", "starting_structure": "a calculated one from the Alexandria database"}, "values": {"filled_shells": {"Fe 3d": {"electrons_per_atom": 6.7, "centre_eV": -3.46, "lower_mark_eV": -5.5, "upper_mark_eV": -1.7}, "Co 3d": {"electrons_per_atom": 7.7, "centre_eV": -3.12, "lower_mark_eV": -5.2, "upper_mark_eV": -1.5}}, "states_at_the_fermi_level_per_eV_per_atom": 0.58, "mean_states_per_eV_per_atom_in_ranges_from_the_fermi_level": {"−1.5 to 0 eV": 0.42, "−0.3 to 0 eV": 0.57, "0 to 0.3 eV": 0.64, "0 to 1.5 eV": 1.18}, "shares_at_the_fermi_level_percent": {"Co 3d": 54, "Fe 3d": 29, "the rest": 17}, "states_at_the_fermi_level_per_eV_per_atom_of_its_element": {"Fe 3d": 0.44, "Co 3d": 0.5}}, "ground_state": {"method": "r²SCAN", "program": "our DFT code", "energy_above_hull_meV_per_atom": 12, "magnetic_order": "ferromagnetic"}, "notes_on_the_results": {"notes": ["Within 1.5 eV of the Fermi level the density of states, per eV and atom and averaged over about 0.1 eV, is highest (2.03) at +1.40 eV. Within 1.5 eV of the Fermi level it is lowest (0.17) at −0.70 eV."]}, "run_times": {"this_property": ["Our DFT code, r²SCAN single point with density of states (8 atoms, 9×9×9 k-mesh, 17×17×17 k-mesh for the density of states, spin-polarised): 16 s on 16 vCPUs (AMD EPYC)."]}}